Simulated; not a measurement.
{"formula": "NaBa4B3N6", "space_group": "Im-3m", "property": "spin–orbit splittings at the band edges", "method": {"name": "r²SCAN with spin–orbit coupling", "program": "dft", "known_error": "In our tests on 11 semiconductors with no atom heavier than tellurium, r²SCAN's split-off energies were typically 5% under the measured ones (in Carrier and Wei, arXiv:cond-mat/0403409), while its gaps are usually too narrow, and its spin splittings have had only one test against measurement (Sakano et al., arXiv:1205.3005)."}, "notes": ["The bands, and so the gap, were made self-consistent with spin–orbit coupling, with no atom moved.", "The crystal has an inversion, which with time reversal keeps every level twofold, so no band's spins are split.", "The remaining notes are on the crystal's structure and ground state.", "The gap in r²SCAN is typically 20 to 30% too narrow, by our tests."], "structure": {"cell": {"a": 7.913}, "sites": [["Na", "2a", 0, 0, 0], ["Ba", "8c", 0.25, 0.25, 0.25], ["B", "6b", 0, 0.5, 0.5], ["N", "12e", 0.3297, 0, 0]], "relaxed_in": "r²SCAN", "starting_structure": "a measured one from the Crystallography Open Database"}, "values": {"r²SCAN_gap_without_the_coupling_eV": 2.58, "r²SCAN_gap_with_the_coupling_eV": 2.51, "valence_top_at": "H", "conduction_bottom_at": "Γ", "valence_spin_splitting_meV": 0, "valence_spin_splitting_coefficient_α_eV_Å": 0, "conduction_spin_splitting_meV": 0, "conduction_spin_splitting_coefficient_α_eV_Å": 0}, "ground_state": {"method": "r²SCAN", "program": "dft", "energy_above_hull_meV_per_atom": 0, "magnetic_order": "none"}, "notes_on_the_results": {"notes": ["Without the coupling, the valence edge at H is a threefold level. With it, the second pair of levels there lies under 1 meV lower than the first, and the third 106 meV lower. The closest fit to one threefold level has a split-off energy of 106 meV. That doesn't count as a value, since without the coupling another level lies only 49 meV beyond it, and may be among those pairs.", "Without the coupling, the conduction edge isn't a threefold level that lies clear of the other bands, so it gets no split-off energy."]}, "run_times": {"this_property": ["r²SCAN+SOC single point with band energies (14 atoms, 32 k-points, with a search for the band edges over many further k-points): 10 s on 16 vCPUs (AMD EPYC)."]}}